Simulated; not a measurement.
{"material": "amorphous Si₆₃Ba₂₀B₁₇ oxide", "nominal_atomic_percent": {"B": 6.26, "Ba": 7.37, "O": 63.17, "Si": 23.2}, "how_its_cells_were_made": "The learned potential PET-MAD-S 1.6 cooled 6 melts of about 99 atoms (starting temperature 4100 to 4400 K) at 110 to 120 K/ps, with its pressure corrected to DFT's, to 45% of their starting temperature, and then to 300 K in a few ps. VASP, in r²SCAN+rVV10 without spin, then relaxed each glass's atoms and volume at 0 K. Springs kept the hot anions from pairing. So fast a quench leaves more disorder than a real glass has, and the composition may really crystallise or unmix.", "cell": "Number 2 of 6. One cell's values scatter about the glass's.", "atoms_in_the_cell": {"B": 6, "Ba": 8, "O": 63, "Si": 23}, "structure": {"method": "A learned potential's quench, last relaxed in r²SCAN+rVV10 by our DFT code.", "cubic_cell_side_angstrom": 11.328, "positions_angstrom": {"B": [[4.38, 8.48, 6.44], [1.77, 3.46, 3.37], [3.37, 5.4, 3.18], [2.37, 7.3, 4.59], [7.56, 8.32, 9.29], [10.2, 8.96, 10.66]], "Ba": [[0.06, 0.54, 4.01], [7.16, 0.71, 2.5], [1.59, 10.27, 0.33], [7.21, 10.81, 7.06], [4.2, 2.05, 5.56], [5.49, 5.44, 5.85], [0.82, 4.7, 6.2], [9.01, 8.3, 2.5]], "O": [[5.48, 8.36, 5.62], [6.74, 3.81, 2.1], [11.32, 3.26, 0.22], [0.05, 0.73, 1.37], [6.82, 2.94, 5.44], [2.27, 2.03, 0.54], [8.06, 5.65, 3.56], [3.75, 9.0, 1.79], [7.31, 9.82, 4.33], [7.58, 6.2, 1.16], [0.11, 1.46, 7.45], [9.15, 9.85, 10.43], [7.33, 9.68, 1.08], [10.58, 8.34, 6.79], [4.58, 4.56, 3.47], [0.8, 2.76, 2.65], [3.69, 7.38, 6.81], [3.0, 6.1, 4.46], [1.72, 10.66, 7.54], [1.33, 6.43, 7.87], [9.17, 1.26, 9.05], [7.77, 6.35, 6.05], [7.75, 4.75, 8.42], [9.33, 4.35, 1.69], [2.64, 8.5, 8.9], [8.89, 2.32, 0.18], [4.11, 9.71, 6.99], [2.02, 2.98, 4.61], [10.72, 8.76, 0.54], [3.75, 6.09, 8.99], [4.4, 1.7, 10.37], [2.94, 8.49, 4.22], [5.06, 1.98, 3.02], [6.21, 5.06, 10.6], [10.68, 8.34, 9.5], [3.03, 3.83, 10.0], [9.93, 6.18, 8.18], [0.79, 0.43, 9.81], [3.69, 10.77, 9.36], [10.16, 3.6, 8.16], [5.78, 7.91, 3.05], [7.52, 7.21, 10.08], [2.73, 1.56, 8.24], [8.38, 8.38, 8.2], [9.26, 4.14, 5.34], [6.81, 9.43, 9.63], [7.03, 2.68, 9.75], [9.43, 4.7, 10.41], [4.41, 3.54, 0.95], [1.14, 7.33, 5.2], [4.76, 10.24, 3.88], [3.12, 4.18, 7.19], [5.39, 7.38, 0.42], [8.88, 1.79, 4.02], [3.71, 6.38, 2.17], [2.23, 10.82, 3.01], [5.24, 4.02, 8.43], [5.3, 0.95, 7.86], [8.97, 1.8, 6.58], [7.33, 0.38, 10.78], [10.13, 6.6, 4.81], [10.7, 9.19, 4.27], [2.28, 4.57, 2.76]], "Si": [[6.61, 6.49, 11.22], [1.29, 0.72, 8.37], [2.99, 9.89, 8.19], [4.14, 0.98, 8.94], [9.96, 7.79, 8.17], [10.97, 7.97, 5.25], [5.91, 9.09, 4.19], [8.39, 2.7, 5.25], [3.32, 9.73, 3.23], [5.13, 3.44, 2.4], [9.96, 2.02, 7.83], [9.31, 4.85, 8.8], [8.15, 1.66, 10.25], [9.79, 3.68, 0.29], [6.56, 4.14, 9.32], [3.5, 2.81, 11.16], [8.77, 5.69, 5.05], [3.66, 4.48, 8.65], [2.72, 7.04, 8.17], [4.65, 7.62, 1.86], [7.89, 4.93, 2.14], [0.75, 2.13, 1.14], [7.63, 10.12, 10.93]]}}, "density": {"method": "The volume that VASP's r²SCAN+rVV10 gave after the learned potential's quench.", "known_error": "It was 4% from the measured density (root mean square) in 45 oxide glasses and dense films.", "g_per_cm3": 3.22}, "thermal_conductivity": {"method": "Calculated by the harmonic theory of Allen and Feldman, in r²SCAN+rVV10 without spin, by our plane-wave PAW DFT code. That relaxed the cell's atoms again at its volume, to 0.003 eV/Å, and found its force constants by perturbation theory, at 500 eV and Γ. They were interpolated to 4×4×4 wavevectors, with the long-ranged forces of the Born charges. A mode's diffusivity sums its couplings to the others by the heat flux, and we gave that sum's delta function a Gaussian's standard deviation of 1.4 meV, which is four spacings of the lower half of the modes. The modes have Bose–Einstein statistics, and the structure is frozen at every temperature. Anharmonicity, the long free paths of sound waves, any electrons' heat and a film's interfaces are left out.", "known_error": "It usually reads low, and it failed its check on films. For about 55 bulk oxide glasses at room temperature, it gave a median 0.8 of the measured value, and 0.65 to 1.1 for eight in ten. About a quarter of those were measured as diffusivities, which we multiplied by our own heat capacities. For 19 oxide and nitride films the median was 0.8 too, but that range was 0.5 to 1.6, and it predicted the changes between one laboratory's films no better than assuming none. In–Zn and In–Ga–Zn oxides read 0.45 to 0.75, and no oxide of Hf or Zr could be checked. Other temperatures are nearly unchecked, and the cold values can be much lower still, as Si₃N₄'s was at 100 K.", "at_300_k_w_per_m_k": 0.585, "along_x_y_and_z_at_300_k_w_per_m_k": [0.594, 0.583, 0.578], "by_temperature_w_per_m_k": {"100 K": 0.314, "150 K": 0.416, "200 K": 0.49, "250 K": 0.544, "300 K": 0.585, "400 K": 0.643, "500 K": 0.68, "600 K": 0.704}}, "dielectric_response": {"method": "Perturbation theory in r²SCAN+rVV10 by our DFT code, on a shifted 2×2×2 mesh, with the ions' part from the harmonic modes at Γ. One soft mode can dominate that part in a cell.", "known_error": "These weren't themselves checked against measurements. In 356 oxide cells both constants were a median 2% above those of a method in VASP, whose static constant erred by about 25% against measured oxides. That one was 1.6 to 1.8 times too high for five of nine films with much La or Zr, and only 0.4 to 0.6 of the four highest measured constants, those of Nb₂O₅, SrTa₂O₆, LaLuO₃ and a bismuth borate.", "electronic_dielectric_constant": 2.5, "static_dielectric_constant": 6.84, "mean_born_charges_e": {"B": 2.23, "Ba": 2.59, "O": -1.7, "Si": 3.17}}, "run_times": ["r²SCAN+rVV10 relaxation, perturbation theory with a field and Allen–Feldman sums in our DFT code (100 atoms): 383 s on 16 vCPUs (AMD EPYC)."]}